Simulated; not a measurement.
{"formula": "Ba2B6O9(OH)4", "space_group": "P2_1", "property": "relaxed structure and ground state", "method": {"name": "optB88-vdW", "program": "VASP 6.6.1", "in_general": "The crystal is relaxed with density functional theory in VASP, a plane-wave PAW code, using optB88-vdW, a nonlocal van der Waals functional, with spin. DFT starts from a learned potential's guess (PET-MAD or PET-OMat) where that lies near the starting structure, and from the starting structure too where the guess goes far. A few collinear magnetic orders are tried wherever a moment survives, and the relaxation keeps the starting symmetry unless such an order lowers it. All this is at 0 K, for perfectly ordered crystals, without zero-point energy, spin–orbit coupling or a Hubbard U. VASP gives the energies, forces and stresses, and our own optimiser moves the atoms and the cell, with the stress corrected for the finite cutoff."}, "structure": {"cell": {"a": 6.838, "b": 8.745, "c": 8.462, "beta": 100.69}, "sites": [["Ba", "2a", 0.1935, 0, 0.2834], ["Ba", "2a", 0.2466, 0.14, 0.7638], ["H", "2a", 0.1893, 0.8005, 0.6085], ["H", "2a", 0.3234, 0.5491, 0.7351], ["H", "2a", 0.3767, 0.8382, 0.0073], ["H", "2a", 0.4425, 0.2689, 0.2076], ["B", "2a", 0.0725, 0.3539, 0.0565], ["B", "2a", 0.0933, 0.363, 0.3669], ["B", "2a", 0.1408, 0.6344, 0.0539], ["B", "2a", 0.3531, 0.5707, 0.408], ["B", "2a", 0.3686, 0.4635, 0.9622], ["B", "2a", 0.4579, 0.294, 0.4531], ["O", "2a", 0.0081, 0.5156, 0.034], ["O", "2a", 0.0365, 0.2928, 0.2066], ["O", "2a", 0.0621, 0.7744, 0.0825], ["O", "2a", 0.0861, 0.8718, 0.5578], ["O", "2a", 0.1588, 0.5279, 0.362], ["O", "2a", 0.25, 0.2701, 0.4667], ["O", "2a", 0.2664, 0.4658, 0.7901], ["O", "2a", 0.2825, 0.3368, 0.0387], ["O", "2a", 0.3365, 0.6148, 0.0415], ["O", "2a", 0.4073, 0.7245, 0.4057], ["O", "2a", 0.4145, 0.9464, 0.019], ["O", "2a", 0.4863, 0.7206, 0.691], ["O", "2a", 0.4978, 0.963, 0.5492]], "relaxed_in": "optB88-vdW", "starting_structure": "a measured one from the Crystallography Open Database", "before_relaxation": {"space_group": "P2_1", "cell": {"a": 6.828, "b": 8.706, "c": 8.441, "beta": 100.61}, "sites": [["Ba", "2a", 0.1963, 0, 0.2814], ["Ba", "2a", 0.2455, 0.1389, 0.7632], ["H", "2a", 0.159, 0.8218, 0.624], ["H", "2a", 0.297, 0.5288, 0.727], ["H", "2a", 0.3889, 0.854, 0.0228], ["H", "2a", 0.462, 0.2608, 0.221], ["B", "2a", 0.0717, 0.3537, 0.0576], ["B", "2a", 0.0959, 0.362, 0.3684], ["B", "2a", 0.1409, 0.6327, 0.0528], ["B", "2a", 0.3545, 0.5709, 0.4089], ["B", "2a", 0.3665, 0.4606, 0.962], ["B", "2a", 0.4591, 0.2935, 0.4518], ["O", "2a", 0.0081, 0.5165, 0.034], ["O", "2a", 0.0356, 0.294, 0.2084], ["O", "2a", 0.0648, 0.7745, 0.0808], ["O", "2a", 0.0788, 0.8725, 0.5539], ["O", "2a", 0.1614, 0.5272, 0.3617], ["O", "2a", 0.2514, 0.2695, 0.4657], ["O", "2a", 0.2666, 0.463, 0.7915], ["O", "2a", 0.2794, 0.3351, 0.0388], ["O", "2a", 0.3353, 0.6125, 0.0419], ["O", "2a", 0.4078, 0.7248, 0.4072], ["O", "2a", 0.4179, 0.9449, 0.0167], ["O", "2a", 0.4869, 0.7213, 0.6898], ["O", "2a", 0.4963, 0.963, 0.5476]]}}, "values": {"volume_Å3_per_atom": 9.94, "density_g_per_cm3": 3.68, "formation_energy_eV_per_atom": -2.443, "band_gap_eV": 5.46, "least_direct_gap_eV": 5.46, "magnetic_order": "none"}, "measured": ["Measured at an unlisted temperature: a = 6.828 Å, b = 8.706 Å, c = 8.441 Å and β = 100.61° (Wang et al., Inorganic Chemistry, 2012; COD 4328246). The relaxed volume is 0.8% larger. In the measured cell, the relaxed fractional coordinates put every atom but H within 0.06 Å of its measured place, and every H within 0.33 Å. A measured place of H is often rough, above all where it was found with X-rays, which hardly see H and put it too near the atom that it is bonded to."], "notes_on_the_results": {"notes": ["Relaxed Ba₂B₆O₉(OH)₄: space group P2_1, 50 atoms in the primitive cell, 9.94 Å³ per atom, 3.68 g/cm³", "Neighbours: Ba1 has 10 O at 2.65 to 3.10 Å [1 more O at 3.71 Å]. Ba2 has 11 O at 2.76 to 3.13 Å [1 more O at 3.63 Å]. H1 and H3 have 1 O at 0.98 Å, and face 1 O at 2.00 to 2.14 Å (O–H···O 156 to 165°). H2 has 1 O at 0.98 Å, and faces 1 O at 1.94 Å (O–H···O 162°). H4 has 1 O at 1.00 Å, and faces 1 O at 1.74 Å (O–H···O 170°). B1, B2, B5 and B6 have 4 O at 1.44 to 1.52 Å. B3 and B4 have 3 O at 1.37 to 1.40 Å. O1, O3, O6 and O10 have 2 B at 1.37 to 1.52 Å (118 to 122° apart) and 2 Ba at 2.65 to 3.08 Å. O2, O5, O8 and O9 have 2 B at 1.37 to 1.52 Å (111 to 127° apart) and 1 Ba at 2.81 to 3.02 Å. O4, O7 and O11 have 1 H at 0.98 Å, 1 B at 1.47 to 1.49 Å and 2 Ba at 2.80 to 3.10 Å. O12 has 1 H at 1.00 Å, 1 B at 1.49 Å and 1 Ba at 2.90 Å. O13 has 2 B at 1.39 and 1.51 Å (122° apart) and 2 Ba at 2.78 and 3.13 Å. The shortest Ba–B distance is 3.30 Å.", "DFT ends in this structure both from the starting structure and from a learned potential's guess.", "Formation energy: −2.443 eV per atom, from bcc Ba (space group Im-3m), H₂ molecules, α-rhombohedral B (space group R-3m) and O₂ molecules.", "Magnetism: no moments survive from a start with parallel spins.", "Band gap (optB88-vdW): 5.46 eV, direct, at Γ."]}, "run_times": {"this_calculation": ["The learned potential PET-MAD, first guess at the structure, which DFT may not use (50 atoms): 26 s on 4 vCPUs (AMD EPYC).", "VASP, optB88-vdW single point, 3 runs (50 atoms): from 1.9 min (12 k-points, spin-polarised, light settings) to 5.5 min (40 k-points) on 32 vCPUs, summing to 9.4 min.", "The learned potential PET-OMat, finite-difference Hessian to precondition DFT's relaxation, 2 runs (50 atoms): 24 to 29 s each on 4 vCPUs (Intel Xeon).", "VASP, optB88-vdW relaxation, 2 runs (50 atoms): 6.5 min (12 k-points, 5 steps) and 18 min (8 k-points, 15 steps) on 32 vCPUs.", "VASP, optB88-vdW single point with band energies (50 atoms, 24 k-points, bands at 75 k-points): 9.9 min on 32 vCPUs (Intel Xeon).", "Together these used 24 vCPU-hours."]}}